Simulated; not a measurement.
{"formula": "Sn(SeO3)2", "space_group": "P2_1/c", "property": "electronic permittivity and Born charges", "method": {"name": "HSE06 perturbation theory, with the ions held, on the structure from r²SCAN", "program": "dft", "known_error": "In our tests of HSE06 on 19 crystals without moments, the electronic permittivity was typically 2% from the measured one, and at worst 35% too low."}, "notes": ["The indices and the reflectance, at normal incidence, hold well below the gap and above the vibrations, and the polarisability is by Clausius and Mossotti's relation. A single permittivity is a mean over directions, and the single index and the reflectance follow from the mean electronic permittivity. The principal indices are listed lowest first, and the birefringence is their spread.", "Tensors have x along a and y in the plane of a and b, and a Born tensor is that of the atom at its site's listed position, with a row for each direction of the field. An element's sites are numbered in the structure's order.", "The structure's stability wasn't tested in HSE06.", "The values leave out spin–orbit coupling.", "The remaining notes are on the crystal's structure and ground state.", "The gap in r²SCAN is typically 20 to 30% too narrow, by our tests."], "structure": {"cell": {"a": 4.809, "b": 8.595, "c": 7.032, "beta": 111.4}, "sites": [["Sn", "2a", 0, 0, 0], ["Se", "4e", 0.3615, 0.1506, 0.6878], ["O", "4e", 0.0825, 0.0642, 0.7429], ["O", "4e", 0.2779, 0.1571, 0.198], ["O", "4e", 0.3496, 0.6536, 0.5798]], "relaxed_in": "r²SCAN", "starting_structure": "a calculated one from the Materials Project"}, "values": {"electronic_permittivity": 3.21, "refractive_index": 1.79, "principal_refractive_indices": [1.703, 1.835, 1.835], "birefringence": 0.132, "reflectance_below_the_gap": 0.081, "electronic_polarisability_Å3_per_formula_unit": 13.7, "electronic_permittivity_tensor": [[3.3, 0, 0.16], [0, 3.37, 0], [0.16, 0, 2.97]], "born_charges_e": [{"site": "Sn", "mean": 4.77, "tensor": [[5.15, -0.3, -0.41], [0.73, 4.84, 0.1], [0.75, -0.11, 4.31]]}, {"site": "Se", "mean": 2.9, "tensor": [[2.97, 0.23, 0.72], [0.17, 3.39, -0.55], [0.08, -0.84, 2.33]]}, {"site": "O1", "mean": -1.77, "tensor": [[-2.44, -0.63, 0.81], [-1.1, -1.43, 0.58], [0.48, 0.26, -1.44]]}, {"site": "O2", "mean": -1.82, "tensor": [[-1.11, -0.39, -0.08], [-0.75, -3.2, -0.27], [-0.32, -1.04, -1.17]]}, {"site": "O3", "mean": -1.69, "tensor": [[-1.99, -0.45, -1.24], [-0.48, -1.18, -0.51], [-0.61, -0.16, -1.88]]}]}, "ground_state": {"method": "r²SCAN", "program": "dft", "energy_above_hull_meV_per_atom": 0, "magnetic_order": "none"}, "notes_on_the_results": {"notes": ["The field's k-mesh was a little too coarse. So the response is corrected by two thirds of the change that r²SCAN shows from that mesh to a converged one, since HSE06's electronic permittivity changed by about that share in our tests. Uncorrected, its mean is 3.19."]}, "run_times": {"this_property": ["HSE06 single point (18 atoms, 12 k-points): 30 s on 16 vCPUs (AMD EPYC).", "HSE06 DFPT permittivity and Born charges with their ground state (18 atoms, 12 k-points): 6.1 min on 16 vCPUs (AMD EPYC).", "r²SCAN DFPT permittivity and Born charges with their ground state, 2 runs (18 atoms): 24 s (12 k-points) and 87 s (40 k-points, 48-point k-mesh for the field's response in a reduced basis) on 16 vCPUs.", "Together these used 2.3 vCPU-hours."]}}